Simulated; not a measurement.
{"step": "CHC* → C2* + H*", "covered_by": "O*, 16 in the cell, or 14.3 a nm²", "face": "Mo(110)", "about": "Part of a network of reactions for the thermal atomic layer deposition of Mo on itself. The slab was cut from the crystal at rev-vdW-DF2's lattice (a = 3.149 Å), and is 6.7 Å thick, with its lowest 50% of atoms held. In rev-vdW-DF2's tests of this slab with Cl, CO and an adatom, a finer k-mesh than the energies' moved an energy of adsorption by up to 0.03 eV (1.5%), a wider cell (where the site was the same) by 0.02 eV (0.8%), and more held layers by 0.02 eV (0.9%), where the percentages are of those energies' mean size. ", "method": "Plane-wave PAW DFT in our DFT code. rev-vdW-DF2 made the structures and vibrations, from starts that learned potentials proposed, and r²SCAN+rVV10, optB88-vdW and RPBE are single points on those structures. optB88-vdW is close kin to rev-vdW-DF2, so their agreement shows little. RPBE has no dispersion, so it binds large fragments too weakly, to the slab and to each other. A star marks what is adsorbed. Energies are electronic, with no zero-point energy unless they say so. PET-MAD ran with D3 dispersion. The slab is Mo64, with its lowest 32 atoms held, in a cell of 1.12 nm² by 22.5 Å, with a dipole correction. Its k-mesh is 2×2 shifted for structures and 3×3 for energies, which are extrapolated from a Gaussian smearing of 0.2 eV. Each energy had a search for lower electronic states. rev-vdW-DF2's also tested for a magnet, and the other methods have spin only where it found one. In a bond or a structure the slab's atoms are marked (s) and the layer's (l), and z is from the slab's highest atom under the layer alone. Atoms count as bonded within 1.22 times the sum of their covalent radii plus 0.1 Å, and hollows of different stacking aren't told apart. Wavenumbers are with the slab held still, so by the reduced mass the stretch of a bond to one of its atoms is too low, by up to about half where that atom is much the lighter. The layer is held still too, so the stretch of a heavy atom's bond to one of its light atoms can be several times too low. The layer's copies are spectators, and whatever the equation names is added to them. Every structure has that same count, which stay whole on the slab but are arranged anew, and its energy is taken against the layer alone, as its own search arranged it, which needn't be the lowest way. What is added can squeeze the spectators into the rest of a small cell, which can cost more than on a wide face at this coverage. Only a metal atom that is added, bare or in a complex, may bond to spectators, and not if one of its ligands is their like. Any other bond to one counts as another species, and so as another step. Whether such a layer would form, or last at a process's temperature, isn't tested here. Each reactant and product is at its lowest found, in a cell of its own with the whole layer.", "the_layer_alone_in_rev-vdW-DF2": {"copies_by_their_bonds": {"O to 3 Mo": 16}}, "search": "The learned potential PET-MAD began 36 scans and 80 guesses with the bonds half made, tried tops in 64 further arrangements of the spectators, and refined the lowest. DFT tried 4 of its lowest paths, and a lower one may exist. Moves between sites, of the spectators too, are taken to be faster than the step.", "known_errors": ["Against 15 barriers of small molecules on Ru, Rh, Ir and NiAl, derived from measurements (three are those of functionals that match molecular beams, one of them RPBE), the mean absolute error was 0.41 eV (46% of the mean size) in rev-vdW-DF2, 0.50 (55%) in r²SCAN+rVV10, 0.35 (39%) in optB88-vdW and 0.16 (18%) in RPBE. On average rev-vdW-DF2 put the 7 from the gas 0.56 eV (77%) too low, the 5 splittings on the surface 0.29 eV (31%) too low and the 3 recombinations 0.28 eV (22%) too high. In rev-vdW-DF2, 29 differences between them of over 0.2 eV (0.87 on average) were 58% off, and 86% had the right sign. So rev-vdW-DF2 missed our pass mark (0.2 eV and 25%, with differences under 50% off and 85% right in sign). RPBE met it. Trends between faces are barely tested. No measured case had a halogen, a precursor or a large ligand, or was on Mo or a silicide.", "That check is of clean faces. Among spectators only two values were checked, water's binding among O on Ru and CO's barrier to burning among O on Rh (with 0.44 of a layer, against the measured 0.5), and the mean absolute error was 0.18 eV (20% of the mean size) in rev-vdW-DF2, 0.33 (37%) in r²SCAN+rVV10, 0.18 (21%) in optB88-vdW and 0.27 (30%) in RPBE. These are too few for a pass.", "A lower arrangement may exist. A fragment that is no step's reactant has seldom had such a start.", "Of 161 random states and tops on covered faces, a search twice as long from another seed found one lower by over 0.1 eV for 29 (18%), by 1.12 eV at most, and only a higher one for 25. It found one for 1 of the 2 that had none.", "In 14 random cases with no spin in the narrower cells, VASP's r²SCAN+rVV10 gave the saddles' heights over their two ends within 0.008 eV of this program's on average (1.0% of their mean size), and 0.04 eV at worst."], "outcome": "On the lowest proposed path DFT found no saddle, and its products relaxed straight back to the reactants. The path may rise further, so the barrier is a lower bound for it. The top is no stationary point: DFT relaxed it with its reacting coordinates held where PET-MAD's path was highest, and with springs on any other bond within the adsorbate that was about to part.", "top_above_the_reactants_eV": {"covered": {"rev-vdW-DF2": 2.15, "r²SCAN+rVV10": 2.23, "optB88-vdW": 2.11, "RPBE": 2.17, "range": "0.12 eV, 6% of their mean size (0.12 eV without RPBE)"}, "clean": {"rev-vdW-DF2": 1.0, "r²SCAN+rVV10": 1.02, "optB88-vdW": 1.05, "RPBE": 1.05}}, "top_above_the_products_eV": {"covered": {"rev-vdW-DF2": 1.9, "r²SCAN+rVV10": 1.76, "optB88-vdW": 1.72, "RPBE": 1.92, "range": "0.20 eV, 11% of their mean size (0.18 eV without RPBE)"}, "clean": {"rev-vdW-DF2": 1.15, "r²SCAN+rVV10": 1.24, "optB88-vdW": 1.19, "RPBE": 1.15}}, "reaction_energy_eV": {"covered": {"rev-vdW-DF2": 0.25, "r²SCAN+rVV10": 0.47, "optB88-vdW": 0.39, "RPBE": 0.25, "range": "0.22 eV, 65% of their mean size (0.22 eV without RPBE)", "signs": "agree"}, "clean": {"rev-vdW-DF2": -0.15, "r²SCAN+rVV10": -0.21, "optB88-vdW": -0.14, "RPBE": -0.1}}, "rates": {"about": "By transition-state theory, at kT/h over the highest in free energy of the top and the two sides, with no tunnelling, diffusion or count of equivalent paths. Where two fragments meet, a constant is per site, and is to be multiplied by both coverages. The adsorbate's atoms vibrate harmonically on a rigid slab, with imaginary modes and those under 50 cm⁻¹ raised to that, which understates the entropy of what is loosely bound. They leave out the layer's own vibrations and the entropy of its arrangements.", "°C": [200, 300, 400], "forward": {"rev-vdW-DF2_zero_point_change_to_the_top_eV": -0.1, "rev-vdW-DF2_prefactor_over_the_top_at_300_°C_per_s": "4.9e+12", "log10_rate_constant_per_s": {"rev-vdW-DF2": [-9.2, -5.3, -2.6], "r²SCAN+rVV10": [-10.0, -6.0, -3.2], "optB88-vdW": [-8.7, -5.0, -2.3], "RPBE": [-9.4, -5.5, -2.8], "range": [1.3, 1.0, 0.9], "range_without_RPBE": [1.3, 1.0, 0.9]}}, "backward": {"rev-vdW-DF2_zero_point_change_to_the_top_eV": -0.03, "rev-vdW-DF2_prefactor_over_the_top_at_300_°C_per_s": "1.9e+13", "log10_rate_constant_per_s": {"rev-vdW-DF2": [-6.7, -3.1, -0.6], "r²SCAN+rVV10": [-5.2, -1.9, 0.4], "optB88-vdW": [-4.7, -1.5, 0.7], "RPBE": [-6.9, -3.3, -0.8], "range": [2.2, 1.8, 1.5], "range_without_RPBE": [2.0, 1.6, 1.3]}}}, "in_rev-vdW-DF2": {"apart": {"CHC*": "C to 3 Mo; C to 1 Mo", "C2*": "C to 5 Mo; C to 6 Mo", "H*": "H to 4 Mo"}, "along_the_path": {"before": {"eV_against_the_top_on_the_structures_mesh": -2.17, "parting_C2–H3_Å": 1.09, "bonded": "C to 3 Mo; C to 1 Mo"}, "top": {"eV_against_the_top_on_the_structures_mesh": 0.0, "parting_C2–H3_Å": 2.69, "bonded": "C to 3 Mo; C to 1 Mo; H to 1 Mo"}}, "at_the_top": {"bonds_to_the_slab_Å": {"C1–Mo(s)": [2.1, 2.1, 2.24], "C2–Mo(s)": [2.42], "H3–Mo(s)": [1.7]}, "own_bonds_Å": {"C1–C2": 1.31}, "bader_charge_e": -1.0, "bader_charges_e": {"C1": -0.79, "C2": -0.04, "H3": -0.17}, "work_function_eV": {"the_layer_alone": 6.87, "with_it": 6.78}, "wavenumbers_cm-1": "188 223 361 445 538 722 763 1563 1809", "to_the_nearest_spectators_Å": ["H3–O(l) 2.33", "H3–O(l) 2.37", "C2–O(l) 2.47"], "structure_Å": "C1 0.00 0.00 1.76; C2 0.74 0.65 2.63; H3 -1.73 1.71 2.63; Mo(s) -1.56 1.19 1.02; Mo(s) -0.21 -1.27 0.11; Mo(s) 1.18 1.25 0.32; O(l) -3.04 0.07 1.60; O(l) -3.02 2.74 0.93; O(l) 2.69 0.27 1.16"}}, "doubts": ["Some of these results are doubtful; see the notes after them."], "notes_on_the_results": {"doubts": ["CHC*, with the layer, moves an atom of the slab by about 1.18 Å, so it doesn't simply lie on the face as that was cut.", "C2*, with the layer, moves an atom of the slab by about 1.65 Å, so it doesn't simply lie on the face as that was cut.", "C2* has an atom of C sunk below the slab's outer ones. Sites under a face weren't sought, so another face's or fragment's may have been missed.", "H* has an atom of H sunk below the slab's outer ones. Sites under a face weren't sought, so another face's or fragment's may have been missed.", "The top, with the layer, moves an atom of the slab by about 1.29 Å, so it doesn't simply lie on the face as that was cut.", "Another path has a saddle in rev-vdW-DF2, at +1.82 eV from this top."]}, "run_times": ["a search for a fragment's layers with the learned potential PET-MAD (89 atoms): 1,288 s on 16 vCPUs (AMD EPYC).", "anneals by molecular dynamics, and relaxations with a learned potential, and not DFT (80 atoms): 117 s on one shared H100.", "relaxations with a learned potential, and not DFT (80 atoms): 1 s on one shared H100.", "rev-vdW-DF2 relaxation of a slab in our DFT code, 3 runs (80 atoms): 32 to 73 s each on 16 vCPUs (AMD EPYC).", "rev-vdW-DF2 single point on a slab in our DFT code, with a search for lower electronic states, 3 runs (80 to 83 atoms): 21 to 364 s each on 16 vCPUs (AMD EPYC).", "a search for a fragment's poses with the learned potential PET-MAD (67 atoms): 67 s on 16 vCPUs (AMD EPYC).", "a search for a step's saddles with the learned potential PET-MAD, 2 runs (67 to 83 atoms): 348 to 1,838 s each on 16 vCPUs (AMD EPYC).", "a search for a fragment's poses among spectators with the learned potential PET-MAD (83 atoms): 389 s on 16 vCPUs (AMD EPYC).", "rev-vdW-DF2 search for a saddle and its ends in our DFT code, with the learned potential PET-MAD choosing the steps (83 atoms): 1,594 s on 16 vCPUs (AMD EPYC).", "r²SCAN+rVV10 single point on a slab in our DFT code, with a search for lower electronic states, 2 runs (80 to 83 atoms): 119 to 698 s each on 16 vCPUs (AMD EPYC, Intel Xeon).", "optB88-vdW single point on a slab in our DFT code, with a search for lower electronic states, 2 runs (80 to 83 atoms): 39 to 58 s each on 16 vCPUs (AMD EPYC).", "RPBE single point on a slab in our DFT code, with a search for lower electronic states, 2 runs (80 to 83 atoms): 28 to 182 s each on 16 vCPUs (AMD EPYC, Intel Xeon).", "rev-vdW-DF2 force constants of an adsorbate by finite differences in our DFT code (83 atoms): 294 s on 16 vCPUs (AMD EPYC)."]}